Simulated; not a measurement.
{"formula": "PmTmCl3", "space_group": "C2/m", "property": "effective masses", "method": {"name": "r²SCAN+rVV10 without spin–orbit coupling or phonons, as the bare bands' conductivity masses, averaged over each edge's carriers at 300 K", "program": "Our DFT code and BoltzTraP2 26.3.1", "known_error": "We have no test with 4f electrons in the core, and in our tests against HSE06 with spin–orbit coupling, r²SCAN's mean masses were 8% off for the electrons of 12 semiconductors and 13% off for the holes of nine, which were mostly too light."}, "notes": ["A carrier's mass is the harmonic mean over directions.", "The distance to the next band is the least at one k-point, among the states within 0.1 eV of the edge.", "Real 4f levels, which are left out, can lie within the gap, and then take the place of a band edge.", "Coordinates of k are in the reciprocal axes of the conventional cell.", "The remaining notes are on the crystal's structure and ground state.", "Pm and Tm are calculated as trivalent, with their 4f electrons held in the core, so those moments and levels are left out. Their PAW files are pslibrary's, regenerated with an added f projector that was set by agreement with VASP."], "caution": "The crystal's structure or ground state is in some doubt; see the notes after the results.", "structure": {"cell": {"a": 15.019, "b": 3.805, "c": 10.24, "beta": 117.6}, "sites": [["Pm", "4i", 0.1387, 0, 0.2928], ["Tm", "4i", 0.4114, 0, 0.0497], ["Cl", "4i", 0.0566, 0, 0.7466], ["Cl", "4i", 0.2277, 0, 0.1106], ["Cl", "4i", 0.3477, 0, 0.4861]], "relaxed_in": "r²SCAN+rVV10", "starting_structure": "a calculated one from the Alexandria database"}, "values": {"electron_mass_mₑ": 1.7, "electron_masses_by_direction_mₑ": {"along b": 0.94, "at 2° from c": 1.6, "at 2° from the normal to the bc plane": 22}, "electron_density_of_states_mass_mₑ": 4.9, "effective_density_of_conduction_states_at_300_K_per_cm3": 2.7e+20, "conduction_bottom_at": "near k = (0.64, 0.41, 0.04)", "distance_to_the_next_conduction_band_eV": 0.01, "hole_mass_mₑ": 2.1, "hole_masses_by_direction_mₑ": {"along b": 1.1, "along a": 2.0, "normal to the ab plane": 47}, "hole_density_of_states_mass_mₑ": 4.8, "effective_density_of_valence_states_at_300_K_per_cm3": 2.6e+20, "valence_top_at": "near k = (0.01, 0.26, −0.01)", "distance_to_the_next_valence_band_eV": 0.16}, "ground_state": {"method": "r²SCAN+rVV10", "program": "our DFT code", "energy_above_hull_meV_per_atom": 5, "magnetic_order_without_4f_moments": "none"}, "notes_on_the_results": {"notes": ["The remaining notes are on the crystal's structure and ground state.", "The crystal's strongest bonds, judged by their lengths, formed layers before its relaxation, and now form a three-dimensional network.", "Tm's empty 4f level may really lie below the conduction band, and narrow the gap. Tm is really divalent in salts such as its diiodide, but is held trivalent here. This crystal's salt-forming anions can't take three electrons from each Tm, so it may really hold Tm²⁺, with another gap, volume and energy, or lie above a mixture that does. Going by its neighbours Nd and Sm, Pm is probably divalent in salts such as its diiodide, but is held trivalent here. This crystal's salt-forming anions can't take three electrons from each Pm, so it may really hold Pm²⁺, with another gap, volume and energy, or lie above a mixture that does."]}, "run_times": {"this_property": ["Our DFT code, r²SCAN+rVV10 single point with band energies, 5 runs (10 atoms, 96 k-points): from 7 s (bands at 64 k-points) to 19 s (bands at 320 k-points) on 16 vCPUs (Intel Xeon), summing to 69 s.", "Our DFT code, r²SCAN+rVV10 single point with band energies (10 atoms, 96 k-points, bands at 2 k-points): 14 s on 4 vCPUs (Intel Xeon).", "BoltzTraP2, band interpolation and Boltzmann transport (10 atoms, 4 bands, 591 irreducible k-points): 8 s on 4 vCPUs (AMD EPYC).", "Together these used 20 vCPU-minutes."]}}